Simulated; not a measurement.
{"formula": "CdIn2SiAs4", "space_group": "I-42m", "property": "quasiparticle band gap", "method": {"name": "G₀W₀ from r²SCAN, without phonons or spin–orbit coupling, but for the values that name the coupling", "program": "dft", "known_error": "In our tests on 16 semiconductors with heavy atoms, none an oxide, G₀W₀ from r²SCAN missed the measured band gap by 0.2 eV on average without spin–orbit coupling, and by 0.13 with it."}, "notes": ["Those differ slightly, which adds to the error of any difference between the runs, and can by itself fail a check.", "For the gap with spin–orbit coupling, each band edge is moved as the coupling moves it in r²SCAN.", "The DFT code gives the quasiparticle levels, and our own scripts extrapolate them in plane waves and k-points and interpolate them onto a denser mesh of k-points."], "structure": {"cell": {"a": 5.989, "c": 11.529}, "sites": [["Cd", "2a", 0, 0, 0], ["In", "4d", 0, 0.5, 0.25], ["Si", "2b", 0, 0, 0.5], ["As", "8i", 0.2292, 0.2292, 0.3838]], "relaxed_in": "r²SCAN+rVV10", "starting_structure": "a calculated one from the Alexandria database"}, "values": {"band_gap_eV": 1.0, "gap_type": "direct", "valence_top_at": "Γ", "conduction_bottom_at": "Γ", "least_direct_gap_eV": 1.0, "numerical_error_eV": 0.07, "quasiparticle_weight_at_valence_top": 0.75, "quasiparticle_weight_at_conduction_bottom": 0.77, "gap_between_the_same_states_in_r²SCAN_eV": 0.68, "gap_between_the_same_states_with_bare_exchange_eV": 5.4, "band_gap_with_spin_orbit_eV": 0.92, "least_direct_gap_with_spin_orbit_eV": 0.92}, "ground_state": {"method": "r²SCAN+rVV10", "program": "dft", "energy_above_hull_meV_per_atom": 4, "band_gap_eV": 0.66, "magnetic_order": "none"}, "notes_on_the_results": {"notes": ["G₀W₀ starts from r²SCAN without rVV10, whose gap on this structure is 0.68 eV.", "On 64 k-points, with the screening and the empty bands cut off at 100 eV, G₀W₀'s gap is an unconverged 1.01 eV. Extrapolating the mesh, from 32 and 64 points, changes that by +0.05 eV. Extrapolating the basis, by runs with harder PAW files and cutoffs of up to 260 eV on a coarser mesh, and by a remainder that is fitted to higher cutoffs in small cells, changes it by −0.07 eV. The numerical error is about ±0.07 eV, mostly from the basis."]}, "run_times": {"this_property": ["G₀W₀@r²SCAN quasiparticle energies with their ground state, 2 runs (8 atoms, 525 bands, 100 eV screening cutoff): 10 s (4 k-points) and 32 s (32 k-points) on 4 vCPUs (AMD EPYC).", "G₀W₀@r²SCAN quasiparticle energies with their ground state (8 atoms, 4×4×4 k-mesh, 525 bands, 100 eV screening cutoff): 26 s on 16 vCPUs (Intel Xeon).", "G₀W₀@r²SCAN quasiparticle energies with their ground state, 2 runs (8 atoms, 4 k-points): 56 s (568 bands, 105 eV screening cutoff) and 2.6 min (1,058 bands, 165 eV screening cutoff) on 4 vCPUs (AMD EPYC).", "G₀W₀@r²SCAN quasiparticle energies with their ground state (8 atoms, 4 k-points, 2,031 bands, 260 eV screening cutoff): 3.3 min on 16 vCPUs (AMD EPYC).", "r²SCAN+rVV10 single point with band energies (8 atoms, 147 k-points, bands at 10 k-points): 13 s on 4 vCPUs (Intel Xeon Platinum 8488C).", "r²SCAN single point, 2 runs (8 atoms): 10 s (75 k-points) and 10 s (200 k-points) on 4 vCPUs.", "r²SCAN single point with band energies, 2 runs (8 atoms, 147 k-points): 10 s (bands at 3 k-points) and 20 s (bands at 70 k-points) on 4 vCPUs (Intel Xeon Platinum 8488C).", "r²SCAN+SOC single point with band energies (8 atoms, 75 k-points, with a search for the band edges over many further k-points): 28 s on 4 vCPUs (AMD EPYC).", "Together these used 83 vCPU-minutes."]}}